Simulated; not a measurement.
{"molecule": "CoH(cod)", "what": "How (1,5-cyclooctadiene)hydridocobalt ionises, takes up an electron and breaks into ions, in the gas", "formula": "C8H13Co", "ligands": {"cod": "1,5-cyclooctadiene"}, "about": "Each species is calculated as one molecule in vacuum, in its lowest form found. Molecules are chosen to fill series, and some have never been made.", "series": ["The ions of CoHL (L neutral), in the gas", "Ions by the loss of H from CoHL (L neutral), in the gas", "Ions by the loss of L from CoHL (L neutral), in the gas"], "method": {"program": "PySCF 2.15.1, with density fitting. Our own code converges most of its orbitals, by direct minimisation, moves the atoms, and does some of its sums in a faster order.", "structures": "Relaxed in ωB97X-D3(BJ) and def2-TZVP (def2-SVP on C and H past 12 atoms), with core potentials beyond Kr, and with diffuse s and p functions for an anion. Differences of its forces gave the harmonic vibrations. Hirshfeld's charges and spins rest on spherical, spin-restricted Hartree–Fock atoms in their ground configurations, with fractional fillings.", "search": "A neutral's shapes, conformers and spins were searched with the learned potential OrbMol-v2, and then with DFT. Each ion was relaxed in its likely spins, first in def2-SVP, from the neutral's structure, from forms that the potential proposed and, with up to 8 atoms, from stretched and bent ones. It's the lowest form that any start reached, even if its bonds changed. Other isomers weren't searched for, and may lie lower.", "energies": "Differences of single points on those structures, with all electrons and scalar relativity (X2C), in x2c-TZVPPall with diffuse s, p and d functions (on H, x2c-TZVPall with a diffuse s). Each electronic state is the lowest found in ωB97X-D3(BJ), and the other methods start from it. Open shells are unrestricted, and so is a singlet where that was found to lower it. The main method is ωB97M-V, whose VV10 term is added after convergence, and B2GP-PLYP is a double hybrid. Each species has the spin that is lowest in ωB97M-V, unless all three other functionals put another lower. PBE0, and r²SCAN more so, tend to spread a hole or an extra electron too widely, which makes such ions too stable. An anion counts only if it holds its electron, in ωB97M-V and at its own structure, since the energy of one that doesn't depends on the basis.", "shared_terms": "Every method's value includes the same spin–orbit shift, from two-component X2C with Boettger's screening, in a split-valence basis, with 30% exact and 70% non-collinear Slater exchange, whose spin part is scaled where a transition metal's spin would otherwise change. In tests that scaling itself lowered a state by up to 0.14 eV (2% of an ionisation energy), and which states had it isn't recorded. The shift can also miss much of a degenerate level's lowering, which matters most in small radicals of heavy metals. Adiabatic values and thresholds are for 0 K, with the same unscaled zero-point energies. Vertical ones have none. An affinity is positive where the anion lies below the neutral.", "neutrals_whose_search_was_refined_in_PBE0-D3(BJ)_in_dft": ["CoH(cod)", "Co(cod)", "cod"]}, "checks_against_measurements": ["On 24 measured vertical ionisation energies of transition metals' compounds (d⁰ and d¹⁰ halides and oxides, metallocenes and two carbonyls), ωB97M-V is off by a mean of 0.22 eV (2.3%), which passes the limit of 5% that was set beforehand, as do its trends. It had no case like this one, so this counts as unchecked.", "On 23 measured adiabatic ionisation energies of transition metals' compounds (small oxides, carbonyls, Cp compounds and three monofluorides), ωB97M-V is off by a mean of 0.22 eV (2.9%), which passes the limit of 5% that was set beforehand, as do its trends. It had no case like this one, so this counts as unchecked.", "On 36 measured adiabatic electron affinities of transition metals' compounds (mostly oxides and carbonyls, with only two halides), ωB97M-V is off by a mean of 0.20 eV (9.8%), which passes the limit of 12% that was set beforehand, as do its trends. It had no case like this one, so this counts as unchecked.", "On 14 measured vertical detachment energies (two thirds of them of metal halides' closed-shell anions), ωB97M-V is off by a mean of 0.13 eV (2.7%), but that is too few to judge. It gave no value for 1 more. Its mean signed error is -2.0%, and its largest is 0.22 eV. Its differences between related molecules are 17% off, and 5 of the 5 that are clearly not zero have the right sign. The other methods' mean errors are PBE0-D3(BJ) 11.1% on 14, r²SCAN-D4 15.0% on 14, B2GP-PLYP-D3(BJ) 5.4% on 14, CCSD(T) 1.2% on 14.", "On 16 measured thresholds of dissociative ionisation (of halomethanes, three hydrides and three carbonyls), ωB97M-V is off by a mean of 0.25 eV (2.1%), which passes the limit of 3% that was set beforehand, as do its trends. It had no case like this one, so this counts as unchecked.", "Vertical affinities and the other thresholds have no check of their own."], "check_of_the_search": "120 of these molecules, of up to 25 atoms, were drawn at random and calculated again from other starts, with twice the search. Of 63 main-group ones, 59 kept their ionisation energies and adiabatic affinity within 0.05 eV (about 0.5% of an ionisation energy), and in 1 a value changed by over 0.2 eV or only one search found the ion. Of 57 with a transition metal, 54 kept their ionisation energies and adiabatic affinity within 0.05 eV (about 0.5% of an ionisation energy), and in none a value changed by over 0.2 eV or only one search found the ion.", "check_in_a_second_code": "Psi4 1.11 repeated ωB97M-V's single points for 56 small molecules drawn at random, from its own first guess and with no search for the electronic state. Of 99 adiabatic ionisation energies and affinities, 88 agree within 0.02 eV (about 0.2% of an ionisation energy, or 1% of an affinity), and 9 differ by over 0.1 eV. In 8 of those Psi4's total energies are the higher, as they would be if it stopped in a higher state. The median difference is 0.3 meV. ", "doubts": ["Some of these results are doubtful; see the notes after them."], "ionisation": {"vertical_ionisation_energy": {"eV": {"ωB97M-V": 6.63, "PBE0-D3(BJ)": 6.55, "r²SCAN-D4": 6.74, "B2GP-PLYP-D3(BJ)": 6.29}, "agreement": "They agree on its sign, and span 0.45 eV (7% of ωB97M-V's).", "of_which_eV": {"spin–orbit": 0.0}}, "adiabatic_ionisation_energy": {"the_ion_is": "rearranged", "eV": {"ωB97M-V": 6.34, "PBE0-D3(BJ)": 6.19, "r²SCAN-D4": 6.28, "B2GP-PLYP-D3(BJ)": 5.74}, "agreement": "They agree on its sign, and span 0.60 eV (9% of ωB97M-V's).", "of_which_eV": {"zero-point": 0.14, "spin–orbit": 0.0}}, "the_ion's_relaxation_from_the_neutral's_structure_in_ωB97M-V_eV": -0.44, "the_orbital_that_is_emptied_in_ωB97M-V": {"percent_on": {"Co 3d": 92}, "rms_radius_Å": 0.9, "without_that_electron_it_is_a": "quartet"}, "notes": ["CoH(cod)⁺ has 1 stretched or broken Co–H bond (2.76 Å) and 1 new C–H contact at a bonding distance (1.11 Å).", "A spectrum is unlikely to show the adiabatic value, since that form is so unlike the neutral, and a barrier may lie between them.", "In the search's def2-SVP, the lowest form with the neutral's bonds is a quartet 0.2 eV higher, which may not be a minimum."]}, "attachment": {"adiabatic_electron_affinity": {"eV": {"ωB97M-V": 0.44, "PBE0-D3(BJ)": 0.51, "r²SCAN-D4": 0.82, "B2GP-PLYP-D3(BJ)": 0.44}, "agreement": "They agree on its sign, and span 0.38 eV (86% of ωB97M-V's).", "of_which_eV": {"zero-point": 0.14, "spin–orbit": 0.0}}, "anion's_vertical_detachment_energy": {"eV": {"ωB97M-V": 0.72, "PBE0-D3(BJ)": 0.7, "r²SCAN-D4": 0.87, "B2GP-PLYP-D3(BJ)": 0.4}, "agreement": "They agree on its sign, and span 0.47 eV (65% of ωB97M-V's).", "of_which_eV": {"spin–orbit": 0.0}}, "the_extra_electron's_orbital_in_the_relaxed_anion_in_ωB97M-V": {"percent_on": {"Co 3d": 95}, "rms_radius_Å": 0.9, "without_that_electron_it_is_a": "triplet"}, "notes": ["At the neutral's structure, CoH(cod)⁻ isn't bound in these calculations, so no vertical affinity is given.", "With its dipole of 4.6 D in ωB97M-V, the neutral may hold an electron very weakly at its own structure, farther out than these bases reach."]}, "breaking": {"a_threshold_is": "The least energy that an electron has to bring, for two parts at rest in their lowest forms. An ion can appear later than that, since no barrier or rate of breaking is calculated, and attachment happens only at the molecule's resonances, which aren't calculated either. A negative threshold means that the step gives out energy. To break a bond into neutrals or an ion pair, an electron usually has to excite the molecule first, which can take several eV more than the energy given. Only the breaks that are listed were calculated, and another, such as one within a ligand or the loss of H2 or HX, may need less.", "breaks": [{"parts": [{"species": "Co(cod)", "name": "(1,5-cyclooctadiene)cobalt", "spins": {"Co(cod)": "doublet", "Co(cod)⁺": "triplet", "Co(cod)⁻": "triplet"}, "in_ωB97M-V_eV": {"adiabatic ionisation energy": 5.12, "adiabatic electron affinity": -0.01}}, {"species": "H", "name": "hydrogen atom", "spins": {"H": "doublet", "H⁺": "singlet", "H⁻": "singlet"}, "in_ωB97M-V_eV": {"adiabatic ionisation energy": 13.45, "adiabatic electron affinity": 0.76}}], "thresholds": [{"bond dissociation energy at 0 K": "CoH(cod) → Co(cod) + H", "eV": {"ωB97M-V": 2.81, "PBE0-D3(BJ)": 2.61, "r²SCAN-D4": 2.5, "B2GP-PLYP-D3(BJ)": 2.46}, "agreement": "They agree on its sign, and span 0.35 eV (12% of ωB97M-V's).", "of_which_eV": {"zero-point": -0.2, "spin–orbit": 0.0}}, {"dissociative ionisation": "e⁻ + CoH(cod) → Co(cod)⁺ + H + 2 e⁻", "eV": {"ωB97M-V": 7.93, "PBE0-D3(BJ)": 7.86, "r²SCAN-D4": 8.14, "B2GP-PLYP-D3(BJ)": 7.16}, "agreement": "They agree on its sign, and span 0.98 eV (12% of ωB97M-V's).", "of_which_eV": {"zero-point": -0.14, "spin–orbit": 0.0}, "dissociation_energy_of_CoH(cod)⁺_into_these_in_ωB97M-V_eV": 1.6}, {"dissociative ionisation": "e⁻ + CoH(cod) → Co(cod) + H⁺ + 2 e⁻", "eV": {"ωB97M-V": 16.26, "PBE0-D3(BJ)": 16.25, "r²SCAN-D4": 16.11, "B2GP-PLYP-D3(BJ)": 16.04}, "agreement": "They agree on its sign, and span 0.22 eV (1% of ωB97M-V's).", "of_which_eV": {"zero-point": -0.2, "spin–orbit": 0.0}, "dissociation_energy_of_CoH(cod)⁺_into_these_in_ωB97M-V_eV": 9.92}, {"dissociative attachment": "e⁻ + CoH(cod) → Co(cod)⁻ + H", "eV": {"ωB97M-V": 2.82, "PBE0-D3(BJ)": 2.46, "r²SCAN-D4": 2.32, "B2GP-PLYP-D3(BJ)": 2.52}, "agreement": "They agree on its sign, and span 0.50 eV (18% of ωB97M-V's).", "of_which_eV": {"zero-point": -0.24, "spin–orbit": 0.0}, "dissociation_energy_of_CoH(cod)⁻_into_these_in_ωB97M-V_eV": 3.26}, {"dissociative attachment": "e⁻ + CoH(cod) → Co(cod) + H⁻", "eV": {"ωB97M-V": 2.05, "PBE0-D3(BJ)": 2.02, "r²SCAN-D4": 1.82, "B2GP-PLYP-D3(BJ)": 1.95}, "agreement": "They agree on its sign, and span 0.23 eV (11% of ωB97M-V's).", "of_which_eV": {"zero-point": -0.2, "spin–orbit": 0.0}, "dissociation_energy_of_CoH(cod)⁻_into_these_in_ωB97M-V_eV": 2.49}, {"ion pair": "e⁻ + CoH(cod) → Co(cod)⁺ + H⁻ + e⁻", "eV": {"ωB97M-V": 7.17, "PBE0-D3(BJ)": 7.28, "r²SCAN-D4": 7.46, "B2GP-PLYP-D3(BJ)": 6.66}, "agreement": "They agree on its sign, and span 0.80 eV (11% of ωB97M-V's).", "of_which_eV": {"zero-point": -0.14, "spin–orbit": 0.0}}]}, {"parts": [{"species": "CoH", "name": "cobalt monohydride", "spins": {"CoH": "triplet", "CoH⁺": "quartet", "CoH⁻": "quartet"}, "in_ωB97M-V_eV": {"adiabatic ionisation energy": 8.07, "adiabatic electron affinity": 0.5}}, {"species": "cod", "name": "1,5-cyclooctadiene", "spins": {"cod": "singlet", "cod⁺": "doublet"}, "in_ωB97M-V_eV": {"adiabatic ionisation energy": 8.54}, "notes": ["No form of cod⁻ was found that holds its electron and lies less than 1 eV above cod, in ωB97X-D3(BJ) and without zero-point energy."]}], "thresholds": [{"bond dissociation energy at 0 K": "CoH(cod) → CoH + cod", "eV": {"ωB97M-V": 1.48, "PBE0-D3(BJ)": 1.69, "r²SCAN-D4": 2.07, "B2GP-PLYP-D3(BJ)": 1.68}, "agreement": "They agree on its sign, and span 0.59 eV (40% of ωB97M-V's).", "of_which_eV": {"zero-point": -0.07, "spin–orbit": -0.01}}, {"dissociative ionisation": "e⁻ + CoH(cod) → CoH⁺ + cod + 2 e⁻", "eV": {"ωB97M-V": 9.55, "PBE0-D3(BJ)": 9.64, "r²SCAN-D4": 10.26, "B2GP-PLYP-D3(BJ)": 9.18}, "agreement": "They agree on its sign, and span 1.08 eV (11% of ωB97M-V's).", "of_which_eV": {"zero-point": -0.06, "spin–orbit": -0.01}, "dissociation_energy_of_CoH(cod)⁺_into_these_in_ωB97M-V_eV": 3.21}, {"dissociative ionisation": "e⁻ + CoH(cod) → CoH + cod⁺ + 2 e⁻", "eV": {"ωB97M-V": 10.02, "PBE0-D3(BJ)": 10.02, "r²SCAN-D4": 10.31, "B2GP-PLYP-D3(BJ)": 10.2}, "agreement": "They agree on its sign, and span 0.29 eV (3% of ωB97M-V's).", "of_which_eV": {"zero-point": -0.13, "spin–orbit": -0.01}, "dissociation_energy_of_CoH(cod)⁺_into_these_in_ωB97M-V_eV": 3.68}, {"dissociative attachment": "e⁻ + CoH(cod) → CoH⁻ + cod", "eV": {"ωB97M-V": 0.98, "PBE0-D3(BJ)": 1.04, "r²SCAN-D4": 1.31, "B2GP-PLYP-D3(BJ)": 0.98}, "agreement": "They agree on its sign, and span 0.33 eV (34% of ωB97M-V's).", "of_which_eV": {"zero-point": -0.09, "spin–orbit": -0.01}, "dissociation_energy_of_CoH(cod)⁻_into_these_in_ωB97M-V_eV": 1.42}, {"ion pair": "e⁻ + CoH(cod) → CoH⁻ + cod⁺ + e⁻", "eV": {"ωB97M-V": 9.52, "PBE0-D3(BJ)": 9.38, "r²SCAN-D4": 9.56, "B2GP-PLYP-D3(BJ)": 9.5}, "agreement": "They agree on its sign, and span 0.18 eV (2% of ωB97M-V's).", "of_which_eV": {"zero-point": -0.15, "spin–orbit": -0.01}}]}], "notes": ["In ωB97M-V the lowest dissociative ionisation here is e⁻ + CoH(cod) → Co(cod)⁺ + H + 2 e⁻, at 7.93 eV. It's the lowest in the other methods too.", "In ωB97M-V the lowest dissociative attachment here is e⁻ + CoH(cod) → CoH⁻ + cod, at 0.98 eV. It's the lowest in the other methods too."]}, "structures": [{"species": "CoH(cod)", "spin": "triplet", "⟨S²⟩_in_ωB97M-V": 2.06, "spins_relaxed": ["singlet", "triplet"], "electronic_energies_of_other_low_spins_over_this_one_eV": {"singlet": {"ωB97M-V": 0.51, "PBE0-D3(BJ)": 0.51, "r²SCAN-D4": 0.33, "B2GP-PLYP-D3(BJ)": -0.25, "note": "This is a mixture of spins (⟨S²⟩ is 0.78 in ωB97M-V), so the pure singlet's gap may differ much."}}, "in_ωB97X-D3(BJ)": {"parts": [{"part": "Co", "count": 1, "Hirshfeld_charge_e": 0.07, "Hirshfeld_spin": 2.06}, {"part": "H", "count": 1, "distances_Å": {"Co–H": 1.608}, "Hirshfeld_charge_e": -0.23, "Hirshfeld_spin": 0.0}, {"part": "cod", "count": 1, "distances_Å": {"Co–C": [2.074, 2.109, 2.401, 2.453]}, "Hirshfeld_charge_e": 0.17, "Hirshfeld_spin": -0.06}], "angles_degrees": {"H–Co–cod": [147]}, "zero_point_energy_eV": 5.142, "atoms_Å": "Co 0.000 0.000 0.000; H -1.127 -1.135 0.169; C 2.918 0.272 -0.077; C 2.800 0.402 1.457; C 1.439 0.009 1.986; C 0.398 0.842 2.213; C 0.345 2.327 1.931; C 1.075 2.775 0.644; C 0.894 1.833 -0.536; C 1.722 0.768 -0.865; H 3.833 0.792 -0.418; H 3.068 -0.790 -0.335; H 3.047 1.423 1.778; H 3.559 -0.249 1.918; H 1.300 -1.047 2.249; H -0.496 0.408 2.675; H -0.718 2.609 1.852; H 0.739 2.892 2.796; H 2.146 2.921 0.841; H 0.690 3.767 0.362; H 0.226 2.191 -1.331; H 1.668 0.396 -1.897"}}, {"species": "CoH(cod)⁺", "spin": "doublet", "⟨S²⟩_in_ωB97M-V": 1.08, "spins_relaxed": ["doublet", "quartet"], "electronic_energies_of_other_low_spins_over_this_one_eV": {"quartet": {"ωB97M-V": 0.01, "PBE0-D3(BJ)": 0.16, "r²SCAN-D4": 0.36, "B2GP-PLYP-D3(BJ)": 0.28}}, "starts_relaxed": {"by the learned potential": 44, "by DFT": 5}, "in_ωB97X-D3(BJ)": {"parts": [{"part": "Co", "count": 1, "Hirshfeld_charge_e": 0.47, "Hirshfeld_spin": 1.47}, {"part": "H", "count": 1, "distances_Å": {"Co–H": 2.762}, "Hirshfeld_charge_e": 0.06, "Hirshfeld_spin": 0.0}, {"part": "cod", "count": 1, "distances_Å": {"Co–C": [1.94, 2.046, 2.079, 2.709]}, "Hirshfeld_charge_e": 0.47, "Hirshfeld_spin": -0.47}], "angles_degrees": {"H–Co–cod": [60]}, "zero_point_energy_eV": 5.286, "atoms_Å": "Co 0.000 0.000 0.000; H 0.758 -2.439 1.051; C 2.614 0.569 0.791; C 1.831 1.566 1.674; C 0.340 1.516 1.380; C -0.556 0.583 1.881; C -0.296 -0.549 2.856; C 1.079 -1.233 2.833; C 1.507 -1.724 1.447; C 1.781 -0.646 0.414; H 2.929 1.076 -0.134; H 3.545 0.250 1.293; H 2.196 2.586 1.490; H 1.992 1.372 2.743; H -0.100 2.400 0.896; H -1.622 0.823 1.744; H -1.079 -1.310 2.699; H -0.491 -0.147 3.867; H 1.026 -2.100 3.508; H 1.856 -0.583 3.257; H 2.432 -2.325 1.543; H 2.061 -1.078 -0.568"}}, {"species": "CoH(cod)⁻", "spin": "doublet", "⟨S²⟩_in_ωB97M-V": 1.15, "spins_relaxed": ["doublet", "quartet"], "electronic_energies_of_other_low_spins_over_this_one_eV": {"quartet": {"ωB97M-V": 0.26, "PBE0-D3(BJ)": 0.19, "r²SCAN-D4": 0.3, "B2GP-PLYP-D3(BJ)": 0.19}}, "starts_relaxed": {"by the learned potential": 40, "by DFT": 4}, "in_ωB97X-D3(BJ)": {"parts": [{"part": "Co", "count": 1, "Hirshfeld_charge_e": -0.03, "Hirshfeld_spin": 1.53}, {"part": "H", "count": 1, "distances_Å": {"Co–H": 1.68}, "Hirshfeld_charge_e": -0.28, "Hirshfeld_spin": 0.01}, {"part": "cod", "count": 1, "distances_Å": {"Co–C": [2.013, 2.027, 2.032, 2.044]}, "Hirshfeld_charge_e": -0.69, "Hirshfeld_spin": -0.53}], "angles_degrees": {"H–Co–cod": [148]}, "zero_point_energy_eV": 5.005, "atoms_Å": "Co 0.000 0.000 0.000; H -0.371 -1.553 -0.523; C 2.788 0.319 -0.368; C 2.621 0.295 1.177; C 1.209 -0.066 1.625; C 0.184 0.906 1.810; C 0.390 2.409 1.689; C 1.032 2.789 0.338; C 0.678 1.777 -0.748; C 1.522 0.696 -1.119; H 3.641 0.982 -0.634; H 3.070 -0.693 -0.703; H 2.910 1.273 1.600; H 3.341 -0.430 1.597; H 1.103 -1.025 2.147; H -0.644 0.609 2.475; H -0.606 2.884 1.751; H 0.981 2.832 2.533; H 2.128 2.863 0.443; H 0.700 3.801 0.038; H -0.017 2.138 -1.524; H 1.471 0.326 -2.151"}}], "notes_on_the_results": {"doubts": ["The double hybrid lies 0.69 eV outside the other functionals' range for e⁻ + CoH(cod) → Co(cod)⁺ + H + 2 e⁻. Either side may be wrong, as where one determinant describes a species badly.", "The methods disagree on the spin of CoH(cod): the singlet is lower in B2GP-PLYP-D3(BJ), by up to 0.25 eV. The relaxed CoH(cod) is taken as the triplet in every method.", "In the reference determinant of B2GP-PLYP-D3(BJ), CoH(cod) is a mixture of spins (⟨S²⟩ is 2.61, against 2.00 for a pure triplet), which makes B2GP-PLYP-D3(BJ) less sure.", "In B2GP-PLYP-D3(BJ), CoH(cod) slid away from the electronic state that it started in.", "The quartet of CoH(cod)⁺ lies too close to its doublet to be sure of its spin.", "In ωB97M-V, CoH(cod)⁺ is a mixture of spins (⟨S²⟩ is 1.08, against 0.75 for a pure doublet), and no energy is corrected for that.", "In ωB97M-V, CoH(cod)⁻ is a mixture of spins (⟨S²⟩ is 1.15, against 0.75 for a pure doublet), and no energy is corrected for that.", "In ωB97M-V, Co(cod) is a mixture of spins (⟨S²⟩ is 1.07, against 0.75 for a pure doublet), and no energy is corrected for that.", "The singlet of Co(cod)⁻ lies too close to its triplet to be sure of its spin.", "In ωB97M-V, Co(cod)⁻ is a mixture of spins (⟨S²⟩ is 2.50, against 2.00 for a pure triplet), and no energy is corrected for that.", "In the reference determinant of B2GP-PLYP-D3(BJ), CoH is a mixture of spins (⟨S²⟩ is 2.83, against 2.00 for a pure triplet), which makes B2GP-PLYP-D3(BJ) less sure.", "In B2GP-PLYP-D3(BJ), CoH slid away from the electronic state that it started in.", "The methods disagree on the spin of CoH⁻: the doublet is lower in B2GP-PLYP-D3(BJ), by up to 0.23 eV. The relaxed CoH⁻ is taken as the quartet in every method.", "In the reference determinant of B2GP-PLYP-D3(BJ), CoH(cod) at the anion's structure is a mixture of spins (⟨S²⟩ is 2.54, against 2.00 for a pure triplet), which makes B2GP-PLYP-D3(BJ) less sure."]}, "run_times": ["ωB97X-D3(BJ) relaxations of a neutral species, with its vibrations, and its single points in four functionals and with spin–orbit coupling, and its ions at that structure, its Hartree–Fock orbitals and its dipole in small fields, in PySCF, 3 runs (20 to 22 atoms): 596 to 5,701 s each on 8 vCPUs (AMD EPYC).", "search over the ions' shapes, conformers and spins, with the learned potential OrbMol-v2, 3 runs (20 to 22 atoms): 84 to 192 s each on 4 vCPUs (AMD EPYC).", "ωB97X-D3(BJ) relaxations of a cation, with its vibrations, and its single points in four functionals and with spin–orbit coupling, in PySCF, 3 runs (20 to 22 atoms): 1,053 to 3,094 s each on 8 vCPUs (AMD EPYC, Intel Xeon).", "ωB97X-D3(BJ) relaxations of an anion, with its vibrations, and its single points in four functionals and with spin–orbit coupling, in PySCF, 2 runs (21 to 22 atoms): 3,735 to 7,092 s each on 8 vCPUs (AMD EPYC, Intel Xeon).", "ωB97X-D3(BJ) relaxations of a neutral species, with its vibrations, and its single points in four functionals and with spin–orbit coupling, and its ions at that structure, its Hartree–Fock orbitals and its dipole in small fields, in PySCF, 2 runs (1 to 2 atoms): 6 to 109 s each on 4 vCPUs (AMD EPYC).", "ωB97X-D3(BJ) relaxations of a cation, with its vibrations, and its single points in four functionals and with spin–orbit coupling, in PySCF, 2 runs (1 to 2 atoms): 4 to 60 s each on 4 vCPUs (AMD EPYC).", "ωB97X-D3(BJ) relaxations of an anion, with its vibrations, and its single points in four functionals and with spin–orbit coupling, in PySCF, 2 runs (1 to 2 atoms): 4 to 104 s each on 4 vCPUs (AMD EPYC).", "search over shapes, conformers and spins, with the learned potential OrbMol-v2 (2 atoms): 11 s on 4 vCPUs (AMD EPYC).", "ωB97X-D3(BJ) relaxations of an anion, in PySCF (20 atoms): 167 s on 8 vCPUs (AMD EPYC)."]}